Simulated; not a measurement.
{"formula": "CuP2", "space_group": "P2_1/c", "property": "the band gap in LAK, TASK, mTASK or HLE17, semilocal stand-ins for a hybrid", "method": {"name": "a meta-GGA made for gaps, starting from the crystal as relaxed in r²SCAN", "program": "VASP 6.6.1", "settings": {"functional": "mTASK"}, "run_in": "mTASK", "in_general": "Each meta-GGA is self-consistent on the ground state's structure and magnetic order, without spin–orbit coupling. In our tests against measured gaps, mean errors for s–p semiconductors and wide-gap insulators were: TASK +0.1 and −0.5 eV, mTASK +0.4 and +0.5, LAK −0.2 and −2.4, HLE17 −0.3 and −1.7, and r²SCAN −0.6 and −2.5. All were low for oxides with empty d shells, and TASK averaged −0.7 in oxides and fluorides. VASP gives the levels, and our own scripts find the band edges. Any check in GPAW calls Libxc through a wrapper of our own for LAK and HLE17, and makes some of its PAW files afresh."}, "values": {"band_gap_in_mTASK_in_eV": 1.32, "excess_of_the_least_direct_gap_over_the_band_gap_in_mTASK_in_eV": 0.02}, "structure": {"cell": {"a": 5.769, "b": 4.793, "c": 7.506, "beta": 112.53}, "sites": [["Cu", "4e", 0.1459, 0.0398, 0.42], ["P", "4e", 0.2448, 0.7202, 0.6996], ["P", "4e", 0.4072, 0.1164, 0.0807]], "relaxed_in": "r²SCAN", "starting_structure": "a measured one from the Crystallography Open Database"}, "notes_on_the_results": {"notes": ["Band gap in mTASK, by VASP, on the structure that r²SCAN gave: 1.32 eV, indirect, from a point near k = (0.02, 0, −0.24) to a point near k = (0.06, 0.04, −0.18). At their nearest, the two edges' k-points lie 0.11 Å⁻¹ apart. The least direct gap is 1.34 eV, at a point near k = (0, 0, 0.18). Here k is in the reciprocal axes of the conventional cell.", "Band gap in r²SCAN itself, by our DFT code in the ground state: 1.00 eV, indirect, from a point near k = (0.02, 0, −0.23) to a point near k = (0.07, 0, 0.19)."]}, "run_times": {"this_calculation": ["VASP, mTASK ground state and band-edge search (12 atoms, 48 k-points): 9.0 min on 16 vCPUs (AMD EPYC)."]}}